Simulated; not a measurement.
{"formula": "Sr5Mg4In", "space_group": "P4/mmm", "property": "plasma frequency and Fermi velocity", "method": {"name": "r²SCAN", "program": "The DFT code and BoltzTraP2 26.3.1", "known_error": "In our tests on 28 metals, its plasma frequencies missed the measured ones by 13% in the median and were mostly too high, most of all in the magnets Fe and FeSn, at 1.7 and 2.6 times the measured."}, "notes": ["BoltzTraP2 interpolated the bands from 952 irreducible k-points. The sums over the Fermi surface are at 300 K, without spin–orbit coupling. The plasma frequency is Drude's, unscreened. All electrons are taken to have one mean free path λ, which isn't calculated. Correlations that make electrons heavier are left out."], "values": {"plasma_frequency_eV": 4.09, "rms_fermi_velocity_1e5_m_per_s": 5.33, "resistivity_times_mean_free_path_1e-16_ohm_m2": 17.2, "lowest_plasma_frequency_eV": 3.69, "highest_plasma_frequency_eV": 4.28, "resistivity_times_mean_free_path_along_best_axis_1e-16_ohm_m2": 15.5, "resistivity_times_mean_free_path_along_worst_axis_1e-16_ohm_m2": 22.2}, "structure": {"cell": {"a": 4.14, "c": 21.092}, "sites": [["Sr", "1a", 0, 0, 0], ["Sr", "2g", 0, 0, 0.2038], ["Sr", "2g", 0, 0, 0.4072], ["Mg", "2h", 0.5, 0.5, 0.1012], ["Mg", "2h", 0.5, 0.5, 0.3049], ["In", "1d", 0.5, 0.5, 0.5]], "relaxed_in": "r²SCAN", "starting_structure": "a calculated one from the Alexandria database"}, "ground_state": {"method": "r²SCAN", "program": "dft", "energy_above_hull_meV_per_atom": 54, "magnetic_order": "none"}, "notes_on_the_results": {"notes": ["The plasma frequency is 4.28 eV in the ab plane and 3.69 along c, with a root mean square of 4.09. On their own k-mesh, these sums have 0.81 states per eV and atom at the Fermi level.", "The resistivity times λ is 15.5 × 10⁻¹⁶ Ω m² in the ab plane and 22.2 along c, with a harmonic mean of 17.2."]}, "run_times": {"this_property": ["r²SCAN single point with band energies (10 atoms, 128 k-points, bands at 40 k-points): 21 s on 4 vCPUs (AMD EPYC).", "r²SCAN single point with band energies, 8 runs (10 atoms, 128 k-points): from 10 s (bands at 77 k-points) to 25 s (bands at 952 k-points) on 16 vCPUs (AMD EPYC), summing to 2.5 min.", "BoltzTraP2, band interpolation and Boltzmann transport, 5 runs (10 atoms, 10 bands): from 5 s (40 irreducible k-points) to 9 s (952 irreducible k-points) on 4 vCPUs (AMD EPYC), summing to 31 s.", "Together these used 43 vCPU-minutes."]}}